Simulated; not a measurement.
{"formula": "Cr5C2", "space_group": "C2/c", "property": "Bader charges", "method": {"name": "r²SCAN, with Bader's analysis of the density", "program": "our DFT code", "known_error": "In our tests on over 100 crystals, our DFT code's and VASP's mean charges of an element differed by 0.01 e in the median, and by about 0.3 e at most, in perchlorates, where our DFT code's match a calculation with all the electrons."}, "notes": ["Sites are numbered by element in the order of the structure's list, and are given only where an element's atoms differ by 0.05 e or more.", "A Bader charge is not an oxidation state: in a salt it's usually smaller, and in an alloy it also counts how the atoms share the space.", "Our own script averages the atoms' charges, and gives any maximum of the density on a bond between two like atoms of a non-metal or metalloid to those atoms.", "Electrons between the atoms, as in an electride, count as an atom's unless the density has a maximum there.", "The remaining notes are on the crystal's structure and ground state.", "r²SCAN puts the magnetic metals Cr, Fe and Co too low in energy beside many of their compounds, so one that has been made can seem unstable, most of all where that element is among its competing phases.", "r²SCAN can give a metal moments that are too large, or that the real one lacks, and can choose the wrong order."], "caution": "The crystal's structure or ground state is in some doubt; see the notes after the results.", "values": {"mean_charges_e": {"Cr": 0.66, "C": -1.65}, "charges_of_unlike_sites_e": {"Cr1": 0.77, "Cr2": 0.65, "Cr3": 0.61}, "mean_basin_volumes_Å3": {"Cr": 9.7, "C": 9.6}}, "structure": {"cell": {"a": 11.501, "b": 4.608, "c": 5.157, "beta": 97.51}, "sites": [["Cr", "4e", 0, 0.0931, 0.25], ["Cr", "8f", 0.0996, 0.4094, 0.924], ["Cr", "8f", 0.2194, 0.0924, 0.3103], ["C", "8f", 0.1125, 0.1874, 0.5876]], "relaxed_in": "r²SCAN", "starting_structure": "a calculated one from the Alexandria database"}, "ground_state": {"method": "r²SCAN", "program": "our DFT code", "energy_above_hull_meV_per_atom": 90, "magnetic_order": "ferrimagnetic", "kind_of_order_is_decided_in_this_method": false}, "notes_on_the_results": {"notes": ["The remaining notes are on the crystal's structure and ground state.", "The magnetic order is undecided, since the lowest states are too close to rank with confidence."]}, "run_times": {"this_property": ["Our DFT code, r²SCAN single point with Bader charges (14 atoms, 720 k-points, spin-polarised): 1.9 min on 16 vCPUs (AMD EPYC)."]}}